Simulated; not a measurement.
{"formula": "RbClF6", "space_group": "R-3", "property": "spin–orbit splittings at the band edges", "method": {"name": "r²SCAN with spin–orbit coupling", "program": "dft", "known_error": "In our tests on 11 semiconductors with no atom heavier than tellurium, r²SCAN's split-off energies were typically 5% under the measured ones (in Carrier and Wei, arXiv:cond-mat/0403409), while its gaps are usually too narrow, and its spin splittings have had only one test against measurement (Sakano et al., arXiv:1205.3005)."}, "notes": ["The bands, and so the gap, were made self-consistent with spin–orbit coupling, with no atom moved.", "The crystal has an inversion, which with time reversal keeps every level twofold, so no band's spins are split.", "Coordinates of k are in the reciprocal axes of the conventional cell.", "The remaining notes are on the crystal's structure and ground state.", "The gap of a halide in r²SCAN is typically 25 to 35% too narrow, by our tests."], "caution": "Some of these results are doubtful; see the notes after them.", "values": {"r²SCAN_gap_without_the_coupling_eV": 3.67, "r²SCAN_gap_with_the_coupling_eV": 3.65, "valence_top_at": "near k = (0, 0, 0.88)", "conduction_bottom_at": "zone-boundary point k = (0.5, 0, 0.5)", "valence_spin_splitting_meV": 0, "valence_spin_splitting_coefficient_α_eV_Å": 0, "conduction_spin_splitting_meV": 0, "conduction_spin_splitting_coefficient_α_eV_Å": 0}, "structure": {"cell": {"a": 7.541, "c": 7.437}, "sites": [["Rb", "3a", 0, 0, 0], ["Cl", "3b", 0, 0, 0.5], ["F", "18f", 0.0582, 0.2155, 0.6414]], "relaxed_in": "r²SCAN", "starting_structure": "a calculated one from the Alexandria database"}, "ground_state": {"method": "r²SCAN", "program": "dft", "energy_above_hull_meV_per_atom": 0, "magnetic_order": "none"}, "notes_on_the_results": {"notes": ["Without the coupling, the conduction edge at the zone-boundary point k = (0.5, 0, 0.5) has three levels within 258 meV. With it, the second pair of levels there lies 82 meV higher than the first, and the third 284 meV higher. The closest fit to one threefold level has a split-off energy of 89 meV. That doesn't count as a value, since unrelated levels can fit an energy so far under their spread by chance.", "Without the coupling, the valence edge isn't a threefold level that lies clear of the other bands, so it gets no split-off energy."]}, "run_times": {"this_property": ["r²SCAN+SOC single point with band energies (8 atoms, 81 k-points, with a search for the band edges over many further k-points): 12 s on 16 vCPUs (Intel Xeon)."]}}